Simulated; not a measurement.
{"formula": "LiCl", "space_group": "Fm-3m", "property": "relaxed structure and ground state", "method": {"name": "r²SCAN+rVV10", "program": "dft", "in_general": "The crystal is relaxed with density functional theory in a plane-wave PAW code, using r²SCAN+rVV10, with spin. That is r²SCAN, a meta-GGA functional, with the nonlocal rVV10 term for dispersion forces. DFT starts from a learned potential's guess (PET-MAD or PET-OMat) where that lies near the starting structure, and from the starting structure too where the guess goes far. A few collinear magnetic orders are tried wherever a moment survives, and the relaxation keeps the starting symmetry unless such an order lowers it. All this is at 0 K, for perfectly ordered crystals, without zero-point energy, spin–orbit coupling or a Hubbard U."}, "structure": {"cell": {"a": 5.08}, "sites": [["Li", "4a", 0, 0, 0], ["Cl", "4b", 0.5, 0.5, 0.5]], "relaxed_in": "r²SCAN+rVV10", "starting_structure": "a measured one from the Crystallography Open Database", "before_relaxation": {"space_group": "Fm-3m", "cell": {"a": 5.143}, "sites": [["Li", "4a", 0, 0, 0], ["Cl", "4b", 0.5, 0.5, 0.5]]}}, "values": {"volume_Å3_per_atom": 16.39, "density_g_per_cm3": 2.15, "formation_energy_eV_per_atom": -2.126, "cohesive_energy_eV_per_atom": 3.59, "band_gap_eV": 7.34, "least_direct_gap_eV": 7.34, "magnetic_order": "none"}, "measured": ["Measured at an unlisted temperature: a = 5.143 Å (Physikalische Zeitschrift 24, 209, 1923; COD 1010326). Cells that old were often given in kX units, and so may be 0.2% too short. The relaxed volume is 3.6% smaller."], "notes_on_the_results": {"notes": ["Relaxed LiCl: space group Fm-3m, 2 atoms in the primitive cell, 16.39 Å³ per atom, 2.15 g/cm³", "Neighbours: Li has 6 Cl at 2.54 Å [LiCl₆ octahedron]. Cl has 6 Li at 2.54 Å. The shortest Li–Li distance is 3.59 Å.", "Formation energy: −2.126 eV per atom, from bcc Li (space group Im-3m) and Cl₂ molecules.", "Cohesive energy: 3.59 eV per atom, from free atoms. The elements' own are Li 1.62, Cl 1.31. The calculated values leave out spin–orbit coupling.", "Magnetism: no moments survive from a start with parallel spins.", "Band gap (r²SCAN+rVV10): 7.34 eV, direct, at Γ."]}, "run_times": {"this_calculation": ["r²SCAN+rVV10 single point, 2 runs (2 atoms): 6 s (11×11×11 k-mesh) and 8 s (7×7×7 k-mesh, spin-polarised) on 4 vCPUs (Intel Xeon).", "r²SCAN+rVV10 relaxation (2 atoms, 7×7×7 k-mesh, 4 steps): 8 s on 4 vCPUs (Intel Xeon).", "r²SCAN+rVV10 single point with band energies, 2 runs (2 atoms, 7×7×7 k-mesh): 2 s (bands at 72 k-points) and 3 s (bands at 9 k-points) on 4 vCPUs (Intel Xeon).", "Together these used 1.8 vCPU-minutes."]}}